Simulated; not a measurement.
{"formula": "Li4ZnRuO6", "space_group": "C2", "property": "magnetic ground state among collinear orders", "method": {"name": "r²SCAN", "program": "dft", "known_error": "On oxides and halides that come out as metals without a U in our tests, it told rightly whether a magnet has a net moment or is an antiferromagnet in 25 of 44, and gave moments to 32 of 38 that have no magnetic order. Its competing phases and elements may have used any of our builds. Put on one zero, their energies agreed within 0.13 meV per atom in nine of ten, but about one magnetic run in fifty ended in another state."}, "notes": ["The moments are spins alone, and a site's is that within a sphere whose radius is about 0.4 of its atom's shortest bond. That holds only a third to three quarters of a 4d or 5d ion's spin.", "A label such as O1 counts that element's sites, in the structure's order.", "Without a U, r²SCAN can turn an insulating oxide or halide with moments into a metal.", "r²SCAN can give a metal moments that are too large, or that the real one lacks, and can choose the wrong order."], "caution": "Some of these results are doubtful; see the notes after them.", "structure": {"cell": {"a": 5.114, "b": 8.8, "c": 5.05, "beta": 110.4}, "sites": [["Li", "2a", 0, 0, 0], ["Li", "2a", 0, 0.3178, 0], ["Li", "2a", 0, 0.6678, 0], ["Li", "2b", 0, 0.163, 0.5], ["Zn", "2b", 0, 0.8248, 0.5], ["Ru", "2b", 0, 0.4926, 0.5], ["O", "4c", 0.2346, 0.492, 0.2772], ["O", "4c", 0.2307, 0.6532, 0.7382], ["O", "4c", 0.2361, 0.341, 0.7407]], "relaxed_in": "r²SCAN", "starting_structure": "a calculated one from the Open Quantum Materials Database"}, "values": {"magnetic_order": "antiferromagnetic", "kind_of_order_is_decided_in_this_method": true, "net_moment_μB_per_formula_unit": 0.0, "site_moments_μB": {"Zn": [0.04, -0.04], "Ru": [1.17, -1.17], "O1": [0.04, -0.04], "O2": [0.13, -0.13], "O3": [0.13, -0.13]}, "list_of_orders": [{"order": "the ground state's order (spins opposed in none of the Ru–Ru pairs at 5.04 Å, all at 5.10 Å and none at 5.11 Å)", "energy_meV_per_magnetic_atom": -2.0}, {"order": "parallel spins", "energy_meV_per_magnetic_atom": 0}, {"order": "spins opposed in all of the Ru–Ru pairs at 5.04 Å, all at 5.10 Å and none at 5.11 Å", "energy_meV_per_magnetic_atom": 2.4}, {"order": "spins opposed in half of the Ru–Ru pairs at 5.04 Å, half at 5.10 Å and none at 5.11 Å", "energy_meV_per_magnetic_atom": 14.1}]}, "ground_state": {"method": "r²SCAN", "program": "dft", "energy_above_hull_meV_per_atom": 32}, "notes_on_the_results": {"notes": ["By their coarse meshes of k-points, the list's energies can be several meV off.", "Spins are parallel out to 5.05 Å, and opposed in all of the Ru–Ru pairs at 5.09 Å and in none at 5.11 Å. The spins form alternating (010) layers, 4.4 Å apart.", "This is the lowest state found from eight collinear starts. The list's distances and energies, per Ru, are from rougher runs with fewer k-points, on the structure relaxed from parallel spins. With the two compared states relaxed and with the full k-points, this state lies 12.7 meV per Ru below parallel spins. The list leaves out further states, from +24 up.", "The ground state leaves out spin–orbit coupling, which is strong on Ru, and can change or remove the moments, and with them the order and any gap."]}}